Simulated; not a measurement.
{"formula": "KMnAsCl6", "space_group": "P312", "property": "refractive index and optical absorption", "method": {"name": "r²SCAN+U+rVV10 by independent particles, moved to HSE06's gap, without excitons, local fields, phonons or spin–orbit coupling", "program": "dft", "known_error": "We have no test on magnets, and in our tests on 54 other crystals with direct gaps over 1.2 eV, it missed the refractive index measured below the gap by 3% on average."}, "notes": ["In a magnet one shift for all transitions is crude, and those within an ion's own shell, which colour many such crystals, are missing.", "The onsets share the error of HSE06's gap. We have no test on such salts of divalent manganese, and in our tests on ten ionic halides without moments, to which it gave 4 to 6 eV, HSE06 was 1.1 to 2.6 eV narrower than the measured band gap.", "The remaining notes are on the crystal's structure and ground state.", "In our tests on five chlorides and bromides, the gap in r²SCAN with a U was up to 1.5 eV too narrow.", "r²SCAN+U+rVV10 can choose the wrong magnetic order, or give one to a crystal that really has none."], "caution": "Some of these results are doubtful; see the notes after them.", "structure": {"cell": {"a": 6.531, "c": 6.679}, "sites": [["K", "1a", 0, 0, 0], ["Mn", "1d", "1/3", "2/3", 0.5], ["As", "1f", "2/3", "1/3", 0.5], ["Cl", "6l", 0.3725, 0.0036, 0.7159]], "relaxed_in": "r²SCAN+U+rVV10 (U = 1.7 eV on Mn)", "starting_structure": "a calculated one from the Alexandria database"}, "values": {"refractive_index_at_long_wavelengths": 1.91, "electronic_permittivity": 3.66, "refractive_index_at_589_nm": 1.98, "refractive_index_at_589_nm_by_polarisation": {"across c": 2.0, "along c": 1.95}, "birefringence_at_long_wavelengths": 0.039, "birefringence_at_589_nm": 0.049, "abbe_number": 18, "onset_of_direct_absorption_at_1_per_μm_eV": 4.44, "onset_above_band_gap_eV": 0.07, "onset_of_direct_absorption_at_10_per_μm_eV": 4.53, "direct_absorption_at_589_nm_per_μm": 0, "efficiency_of_an_ideal_solar_cell_0.5_μm_thick_by_direct_absorption_percent": 0.0}, "ground_state": {"method": "r²SCAN+U+rVV10", "program": "dft", "energy_above_hull_meV_per_atom": 57, "magnetic_order": "antiferromagnetic", "kind_of_order_is_decided_in_this_method": false}, "notes_on_the_results": {"notes": ["Every transition is moved up by 0.71 eV, which makes the least direct gap 4.40 eV, as in HSE06. The band gap in HSE06 is 4.37 eV, and without phonons nothing is absorbed between the two.", "The transition across r²SCAN+U+rVV10's least direct gap is weak: its Kane energy 2|p|²/m is 0.28 eV, as a mean over polarisations (0.42 across c and 0.00 along c). That is summed over the 2 transitions within about 0.03 eV of the lowest. The first transition at that point whose mean Kane energy is 1 eV or more lies 0.10 eV higher.", "The polarisations' onsets lie close together: their spread, from where one reaches 1 per μm to where all do, is 0.07 eV.", "Up to 11 eV, the mean ε₂, smoothed by 0.1 eV, has peaks of 9.8 at 4.9 eV, 6.9 at 6.5 eV, 2.9 at 7.5 eV and 2.1 at 9.0 eV.", "The order of its spins splits polarisations that the given structure makes alike, so the spread of the onsets is unsure, and the birefringence may owe something to that order.", "The remaining notes are on the crystal's structure and ground state.", "The magnetic order is undecided, since the lowest states are too close to rank with confidence.", "The gap depends on the order: in r²SCAN+U+rVV10 and on the same k-points, another state, with a net moment of 5.0 μB per formula unit, has a gap that is 0.05 eV narrower."]}, "run_times": {"this_property": ["HSE06 single point with band energies (18 atoms, 12 k-points, bands at 8 k-points, spin-polarised): 54 s on 16 vCPUs (AMD EPYC).", "r²SCAN+U+rVV10 single point with independent-particle optics (18 atoms, 96 k-points, 179 bands, k·p interpolation between the k-points, spin-polarised): 4.3 min on 16 vCPUs (Intel Xeon).", "r²SCAN+U+rVV10 single point with independent-particle optics (18 atoms, 96 k-points, 1 k-point for the optics, 54 empty bands, spin-polarised): 81 s on 16 vCPUs (Intel Xeon).", "Together these used 1.8 vCPU-hours."]}}